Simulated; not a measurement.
{"formula": "Pb2Cu(OH)4Cl2", "space_group": "P4mm", "property": "surface energy and band edges", "of": {"face": "(1 0 2)", "terminations": ["PbCl (out of PbH2Cl), with Cu at 0.22 Å beneath it as cut", "2 H (out of PbH2Cl), with 2 O at 0.57 Å beneath it as cut"]}, "method": {"name": "r²SCAN+rVV10 on a slab", "program": "dft"}, "notes": ["The cut shares one plane's atoms unevenly between the two sides, and a face that ends in a whole plane can have very different values.", "The cut breaks 5.3 Pb–Cl (3.19 to 3.36 Å), 2.7 Cu–O (1.97 Å), 2.7 Pb–O (2.45 Å) and 1.3 Cu–Cl (2.52 Å) bonds per nm², besides 5.3 H–Cl (2.34 Å) and 1.3 Cu–Cl (2.94 Å) contacts, for the two new faces together.", "The slab's two sides differ, so its energy and stress are their means, and any pair of numbers is in the order of the terminations.", "The slab is bare and stoichiometric. A learned potential (PET-OMat) chose its cut.", "The values leave out spin–orbit coupling.", "The remaining notes are on the crystal's structure and ground state.", "r²SCAN binds monovalent Cu in oxides too weakly against divalent Cu and the metal, by about 0.1 eV for each Cu atom in our test against measurement. So it makes Cu₂O unstable against CuO and Cu, though the real one is stable. r²SCAN binds monovalent Cu in halides too weakly against divalent Cu and the metal, by 0.3 to 0.5 eV for each Cu atom in our tests against measurement. So it makes the real CuCl, CuBr and CuI unstable, and halides with less Cu too stable.", "Without a U, the gap in r²SCAN+rVV10 of a compound with moments on an open d shell can be several times too narrow.", "r²SCAN+rVV10 can choose the wrong magnetic order, or give one to a crystal that really has none."], "caution": "Some of these results are doubtful; see the notes after them.", "structure": {"cell": {"a": 5.838, "c": 5.455}, "sites": [["Pb", "2c", 0.5, 0, 0], ["Cu", "1a", 0, 0, 0.3008], ["O", "4d", 0.235, 0.235, 0.2415], ["H", "4d", 0.3, 0.3, 0.3902], ["Cl", "1a", 0, 0, 0.7623], ["Cl", "1b", 0.5, 0.5, 0.6938]], "relaxed_in": "r²SCAN+rVV10", "starting_structure": "a measured one from the Crystallography Open Database", "slab": {"atoms": 208, "thickness_A": 19.8, "surface_cell": {"a": 11.68, "b": 14.15, "gamma": 65.6}}}, "values": {"mean_surface_energy_J_per_m2": null, "ionisation_energy_eV": null, "electron_affinity_eV": null}, "ground_state": {"method": "r²SCAN+rVV10", "program": "dft", "energy_above_hull_meV_per_atom": 5, "magnetic_order": "antiferromagnetic"}, "notes_on_the_results": {"notes": ["As cut, the slab has an electric field inside, from a polar cut or from charge that passes between its sides, and it wasn't relaxed. Another termination of this face needn't have one. Such a field tilts a slab's levels, and makes its energy depend on its thickness. So its figures are unreliable, and none is given as a value."], "on_the_method": {"known_error": "None applies, since it gives no value."}}, "run_times": {"this_property": ["The learned potential PET-OMat, first guess at the structure, which DFT may not use (26 atoms): 16 s on 4 vCPUs (AMD EPYC).", "The learned potential PET-OMat, screening and relaxations of candidate slabs, 10 runs: from 9 s (at most 96 atoms) to 4.9 min (at most 200 atoms, 7 faces) on 16 vCPUs, summing to 22 min.", "r²SCAN+rVV10 single point, 28 runs (spin-polarised): from 10 s (26 atoms, 45 k-points) to 7.8 min (208 atoms, 6 k-points, cell with vacuum) on 16 vCPUs, summing to 60 min.", "r²SCAN+rVV10 single point, 2 runs (26 atoms, spin-polarised): 22 s (40 k-points) and 30 s (36 k-points) on 4 vCPUs.", "r²SCAN+rVV10 single point, 4 runs (208 atoms, spin-polarised, cell with vacuum): from 5.6 min (25 k-points) to 29 min (21 k-points) on 32 vCPUs, summing to 57 min.", "r²SCAN+rVV10 relaxation in a fixed cell, 2 runs (4 k-points, spin-polarised, cell with vacuum, 7 steps): 2.7 min (130 atoms) and 5.4 min (208 atoms) on 16 vCPUs (AMD EPYC).", "r²SCAN+rVV10 single point with band energies (208 atoms, 4 k-points, bands at 10 k-points, spin-polarised, cell with vacuum): 6.8 min on 16 vCPUs (AMD EPYC).", "r²SCAN+rVV10 single point with band energies (26 atoms, 3×3×3 k-mesh, bands at 1 k-point, spin-polarised): 19 s on 4 vCPUs (Intel Xeon).", "HSE06 single point with band energies (26 atoms, 3×3×3 k-mesh, bands at 3 k-points, spin-polarised): 52 s on 16 vCPUs (AMD EPYC).", "HSE06 single point (130 atoms, 2 k-points, spin-polarised, cell with vacuum): 6.9 min on 16 vCPUs (AMD EPYC).", "Together these used 59 vCPU-hours.", "These runs were for 10 cuts of its faces together."]}}